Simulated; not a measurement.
{"formula": "MnPd5Sb", "space_group": "P4/mmm", "property": "plasma frequency and Fermi velocity", "method": {"name": "r²SCAN", "program": "The DFT code and BoltzTraP2 26.3.1", "known_error": "In our tests on 28 metals, its plasma frequencies missed the measured ones by 13% in the median and were mostly too high, most of all in the magnets Fe and FeSn, at 1.7 and 2.6 times the measured."}, "notes": ["BoltzTraP2 interpolated the bands from 405 irreducible k-points. The sums over the Fermi surface are at 300 K, without spin–orbit coupling. The plasma frequency is Drude's, unscreened. All electrons are taken to have one mean free path λ, which isn't calculated. Correlations that make electrons heavier are left out.", "These are the figures of the magnetic order that is given, and can change much with that order.", "The remaining notes are on the crystal's structure and ground state.", "r²SCAN can give a metal moments that are too large, or that the real one lacks, and can choose the wrong order."], "structure": {"cell": {"a": 3.999, "c": 7.294}, "sites": [["Mn", "1a", 0, 0, 0], ["Pd", "1c", 0.5, 0.5, 0], ["Pd", "4i", 0, 0.5, 0.2625], ["Sb", "1d", 0.5, 0.5, 0.5]], "relaxed_in": "r²SCAN", "starting_structure": "a calculated one from the Open Quantum Materials Database"}, "values": {"plasma_frequency_eV": 4.9, "rms_fermi_velocity_1e5_m_per_s": 7.69, "resistivity_times_mean_free_path_1e-16_ohm_m2": 16.6, "lowest_plasma_frequency_eV": 4.54, "highest_plasma_frequency_eV": 5.54, "resistivity_times_mean_free_path_along_best_axis_1e-16_ohm_m2": 13.3, "resistivity_times_mean_free_path_along_worst_axis_1e-16_ohm_m2": 19.0, "spin_polarisation_of_current_percent": 43}, "ground_state": {"method": "r²SCAN", "program": "dft", "energy_above_hull_meV_per_atom": 8, "magnetic_order": "ferromagnetic"}, "notes_on_the_results": {"notes": ["The plasma frequency is 4.54 eV in the ab plane and 5.54 along c, with a root mean square of 4.90.", "The resistivity times λ is 19.0 × 10⁻¹⁶ Ω m² in the ab plane and 13.3 along c, with a harmonic mean of 16.6.", "The mean plasma frequency is 4.14 eV for the majority spin and 2.61 eV for the minority spin, which add in squares. In these sums the two spins have 0.16 and 0.10 states per eV and atom, with root-mean-square velocities of 8.22 and 6.72 × 10⁵ m/s. With one relaxation time, the current's spin polarisation is 43%, in favour of the majority spin."]}, "run_times": {"this_property": ["r²SCAN single point with band energies, 5 runs (7 atoms, 800 k-points, spin-polarised): from 14 s (bands at 75 k-points) to 26 s (bands at 320 k-points) on 16 vCPUs (AMD EPYC), summing to 99 s.", "BoltzTraP2, band interpolation and Boltzmann transport, 3 runs (7 atoms, 10 bands): from 20 s (405 irreducible k-points) to 25 s (175 irreducible k-points) on 4 vCPUs (AMD EPYC), summing to 70 s.", "Together these used 31 vCPU-minutes."]}}